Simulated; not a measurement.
{"material": "amorphous Ta₀.₉Be₀.₁O₂.₃₅ on GaN", "family": "amorphous insulators on GaN and silicon carbide", "design": {"channel": "GaN", "host": "Ta", "guest": "Be", "share": 0.1, "nitrogen": 0}, "what": "one periodic stack of amorphous Ta₀.₉Be₀.₁O₂.₃₅ and GaN(0001), with two interfaces", "formula": "Be3Ga120Ta28H18N120O82", "method": "Quenched from the melt with the learned potential PET-MAD, and partly relaxed in r²SCAN with the channel's inner planes held. The barriers use this stack's line-up, HSE06 edges for the channel, and dielectric-dependent PBE0 edges for the vibrating glass. The channel is two mirrored halves, whose backs are capped with hydrogen and face each other across a gap.", "check_against_measurements": {"summary": "Barriers for holes were compared with 18 photoemission values from three groups, mostly of simple oxides on GaN. A change of insulator within one group's values was 0.63 eV off, against 1.03 eV for predicting no change, but among the metal oxides alone it was hardly better than predicting no change. Barriers for electrons failed the same check (1.6 eV off, no better than no change), and oxynitrides, the interface's own dipole and the other properties are unchecked.", "properties": {"barrier for holes": {"bar": "missed, with an error in a change of 0.63 eV, where 0.5 was allowed and predicting no change gives 1.03", "least_change_taken_as_resolved": "0.65 eV"}}, "failed": {"barrier for electrons": "an error in a change of 1.63 eV, against a bar of 0.50 and 1.60 for predicting no change"}}, "known_limit": "Against 12 measured cases on GaN and SiC, ten of this method's conduction edges were within about 0.8 eV, as often high as low. MgO's was about 3 eV too low, and that of an oxide of Al and Ti 1.5 eV too high. So a change in the barrier for electrons between insulators was no better than predicting none.", "caveats": ["By our own rule, a cell is partly crystallised if its cations' strongest Bragg peak is over half a perfect crystal's. Glassy ones have 0.15 to 0.4 of it, and some lie between.", "The hybrid's gaps of these glasses can miss those of real films by about 2 eV either way. Silica's is 9.9 eV against a measured 8.9 (Afanas'ev and Stesmans, 2000), and MgO's barriers on GaN are 2.3 eV for holes and 0.1 for electrons, against a measured 1.2 and 2.8 (Supardan and colleagues, 2019)."], "against_photoemission": "This very pair wasn't compared. In the check's Ta₂O₅ on GaN, the insulator's conduction edge over the channel's valence edge is 0.78 eV above one group's measured value, and the barrier for holes is 0.44 eV above one group's measured value. This design may miss by another amount.", "quench_ps": 13.8, "partly_crystallised": false, "strongest_bragg_peak_of_the_cations": 0.231, "barriers_ev": {"electrons": 1.124, "holes": 1.187}, "r2scan_gap_at_one_k_point_ev": 2.27, "largest_force_left_ev_angstrom": 0.051, "structure_from_learned_potential": {"lattice_angstrom": [[9.567, 5.524, 0.0], [-9.567, 5.524, 0.0], [0.0, 0.0, 45.818]], "sites_fractional": [["Ga", 0.0065, 0.504, 0.6077], ["Ga", 0.1674, 0.8361, 0.6122], ["Ga", 0.9969, 0.0007, 0.6129], ["Ga", 0.1618, 0.3302, 0.6128], ["Ga", 0.3331, 0.6674, 0.6135], ["Ga", 0.327, 0.1659, 0.611], ["Ga", 0.4988, 0.5031, 0.6124], ["Ga", 0.6661, 0.8346, 0.6137], ["Ga", 0.4969, 0.0032, 0.6136], ["Ga", 0.6687, 0.3369, 0.6139], ["Ga", 0.8326, 0.6682, 0.6122], ["Ga", 0.835, 0.1714, 0.6125], ["N", 0.1717, 0.6734, 0.5973], ["N", 0.3314, 0.0013, 0.5977], ["N", 0.1625, 0.1657, 0.5971], ["N", 0.3297, 0.4995, 0.5992], ["N", 0.4995, 0.8361, 0.6001], ["N", 0.4998, 0.334, 0.6], ["N", 0.6666, 0.6691, 0.5977], ["N", 0.8304, 0.0022, 0.5992], ["N", 0.6653, 0.1686, 0.5994], ["N", 0.8346, 0.5025, 0.5982], ["N", 0.9999, 0.8345, 0.5991], ["N", 0.0, 0.3336, 0.5967], ["Ga", 0.1684, 0.6685, 0.5551], ["Ga", 0.3332, 0.9999, 0.5556], ["Ga", 0.1658, 0.1664, 0.5554], ["Ga", 0.3324, 0.4997, 0.5563], ["Ga", 0.5002, 0.8339, 0.5567], ["Ga", 0.5003, 0.3335, 0.5564], ["Ga", 0.6667, 0.6674, 0.5558], ["Ga", 0.8328, 0.0001, 0.5563], ["Ga", 0.6664, 0.1669, 0.5564], ["Ga", 0.8326, 0.5003, 0.5556], ["Ga", 0.0002, 0.8336, 0.5561], ["Ga", 0.0002, 0.3323, 0.555], ["N", 0.0, 0.5, 0.5417], ["N", 0.1667, 0.8333, 0.5417], ["N", 0.0, 0.0, 0.5417], ["N", 0.1667, 0.3333, 0.5417], ["N", 0.3333, 0.6667, 0.5417], ["N", 0.3333, 0.1667, 0.5417], ["N", 0.5, 0.5, 0.5417], ["N", 0.6667, 0.8333, 0.5417], ["N", 0.5, 0.0, 0.5417], ["N", 0.6667, 0.3333, 0.5417], ["N", 0.8333, 0.6667, 0.5417], ["N", 0.8333, 0.1667, 0.5417], ["Ga", 0.0, 0.5, 0.499], ["Ga", 0.1667, 0.8333, 0.499], ["Ga", 0.0, 0.0, 0.499], ["Ga", 0.1667, 0.3333, 0.499], ["Ga", 0.3333, 0.6667, 0.499], ["Ga", 0.3333, 0.1667, 0.499], ["Ga", 0.5, 0.5, 0.499], ["Ga", 0.6667, 0.8333, 0.499], ["Ga", 0.5, 0.0, 0.499], ["Ga", 0.6667, 0.3333, 0.499], ["Ga", 0.8333, 0.6667, 0.499], ["Ga", 0.8333, 0.1667, 0.499], ["N", 0.1667, 0.6667, 0.485], ["N", 0.3333, 1.0, 0.485], ["N", 0.1667, 0.1667, 0.485], ["N", 0.3333, 0.5, 0.485], ["N", 0.5, 0.8333, 0.485], ["N", 0.5, 0.3333, 0.485], ["N", 0.6667, 0.6667, 0.485], ["N", 0.8333, 1.0, 0.485], ["N", 0.6667, 0.1667, 0.485], ["N", 0.8333, 0.5, 0.485], ["N", 0.0, 0.8333, 0.485], ["N", 1.0, 0.3333, 0.485], ["Ga", 0.1667, 0.6667, 0.4423], ["Ga", 0.3333, 1.0, 0.4423], ["Ga", 0.1667, 0.1667, 0.4423], ["Ga", 0.3333, 0.5, 0.4423], ["Ga", 0.5, 0.8333, 0.4423], ["Ga", 0.5, 0.3333, 0.4423], ["Ga", 0.6667, 0.6667, 0.4423], ["Ga", 0.8333, 1.0, 0.4423], ["Ga", 0.6667, 0.1667, 0.4423], ["Ga", 0.8333, 0.5, 0.4423], ["Ga", 0.0, 0.8333, 0.4423], ["Ga", 1.0, 0.3333, 0.4423], ["N", 0.0, 0.5, 0.4283], ["N", 0.1667, 0.8333, 0.4283], ["N", 0.0, 0.0, 0.4283], ["N", 0.1667, 0.3333, 0.4283], ["N", 0.3333, 0.6667, 0.4283], ["N", 0.3333, 0.1667, 0.4283], ["N", 0.5, 0.5, 0.4283], ["N", 0.6667, 0.8333, 0.4283], ["N", 0.5, 0.0, 0.4283], ["N", 0.6667, 0.3333, 0.4283], ["N", 0.8333, 0.6667, 0.4283], ["N", 0.8333, 0.1667, 0.4283], ["Ga", 0.0, 0.5, 0.3856], ["Ga", 0.1667, 0.8333, 0.3856], ["Ga", 0.0, 0.0, 0.3856], ["Ga", 0.1667, 0.3333, 0.3856], ["Ga", 0.3333, 0.6667, 0.3856], ["Ga", 0.3333, 0.1667, 0.3856], ["Ga", 0.5, 0.5, 0.3856], ["Ga", 0.6667, 0.8333, 0.3856], ["Ga", 0.5, 0.0, 0.3856], ["Ga", 0.6667, 0.3333, 0.3856], ["Ga", 0.8333, 0.6667, 0.3856], ["Ga", 0.8333, 0.1667, 0.3856], ["N", 0.1667, 0.6667, 0.3717], ["N", 0.3333, 1.0, 0.3717], ["N", 0.1667, 0.1667, 0.3717], ["N", 0.3333, 0.5, 0.3717], ["N", 0.5, 0.8333, 0.3717], ["N", 0.5, 0.3333, 0.3717], ["N", 0.6667, 0.6667, 0.3717], ["N", 0.8333, 1.0, 0.3717], ["N", 0.6667, 0.1667, 0.3717], ["N", 0.8333, 0.5, 0.3717], ["N", 0.0, 0.8333, 0.3717], ["N", 1.0, 0.3333, 0.3717], ["H", 0.3333, 1.0, 0.3494], ["H", 0.1667, 0.1667, 0.3494], ["H", 0.3333, 0.5, 0.3494], ["H", 0.5, 0.8333, 0.3494], ["H", 0.6667, 0.6667, 0.3494], ["H", 0.6667, 0.1667, 0.3494], ["H", 0.8333, 0.5, 0.3494], ["H", 0.0, 0.8333, 0.3494], ["H", 1.0, 0.3333, 0.3494], ["Ga", 0.0036, 0.5031, 0.0004], ["Ga", 0.1682, 0.8381, 0.9994], ["Ga", 0.0011, 0.0029, 0.9991], ["Ga", 0.1676, 0.337, 0.0001], ["Ga", 0.3366, 0.6714, 0.0005], ["Ga", 0.3348, 0.1707, 0.9998], ["Ga", 0.5012, 0.502, 0.0008], ["Ga", 0.6674, 0.8318, 0.002], ["Ga", 0.5035, 0.0019, 0.0016], ["Ga", 0.6698, 0.3363, 0.0014], ["Ga", 0.8345, 0.6692, 0.0007], ["Ga", 0.8371, 0.1716, 0.0004], ["N", 0.17, 0.6724, 0.0133], ["N", 0.3365, 0.004, 0.0137], ["N", 0.1676, 0.171, 0.0138], ["N", 0.3342, 0.5023, 0.014], ["N", 0.5017, 0.8342, 0.0153], ["N", 0.5014, 0.3356, 0.0138], ["N", 0.6668, 0.6653, 0.0152], ["N", 0.8341, 0.0023, 0.0133], ["N", 0.6702, 0.17, 0.0143], ["N", 0.8369, 0.5035, 0.014], ["N", 0.0008, 0.8359, 0.0139], ["N", 0.0033, 0.3366, 0.0149], ["Ga", 0.1673, 0.6678, 0.0563], ["Ga", 0.3335, 0.0004, 0.0564], ["Ga", 0.1667, 0.1674, 0.0563], ["Ga", 0.3332, 0.5002, 0.0566], ["Ga", 0.5, 0.8331, 0.0573], ["Ga", 0.4998, 0.3334, 0.0566], ["Ga", 0.6667, 0.6661, 0.0572], ["Ga", 0.8341, 0.0006, 0.0564], ["Ga", 0.6675, 0.1671, 0.0569], ["Ga", 0.8342, 0.5008, 0.0567], ["Ga", 0.0003, 0.8339, 0.0564], ["Ga", 0.0009, 0.3338, 0.0569], ["N", 0.0, 0.5, 0.0707], ["N", 0.1667, 0.8333, 0.0707], ["N", 0.0, 0.0, 0.0707], ["N", 0.1667, 0.3333, 0.0707], ["N", 0.3333, 0.6667, 0.0707], ["N", 0.3333, 0.1667, 0.0707], ["N", 0.5, 0.5, 0.0707], ["N", 0.6667, 0.8333, 0.0707], ["N", 0.5, 0.0, 0.0707], ["N", 0.6667, 0.3333, 0.0707], ["N", 0.8333, 0.6667, 0.0707], ["N", 0.8333, 0.1667, 0.0707], ["Ga", 0.0, 0.5, 0.1134], ["Ga", 0.1667, 0.8333, 0.1134], ["Ga", 0.0, 0.0, 0.1134], ["Ga", 0.1667, 0.3333, 0.1134], ["Ga", 0.3333, 0.6667, 0.1134], ["Ga", 0.3333, 0.1667, 0.1134], ["Ga", 0.5, 0.5, 0.1134], ["Ga", 0.6667, 0.8333, 0.1134], ["Ga", 0.5, 0.0, 0.1134], ["Ga", 0.6667, 0.3333, 0.1134], ["Ga", 0.8333, 0.6667, 0.1134], ["Ga", 0.8333, 0.1667, 0.1134], ["N", 0.1667, 0.6667, 0.1273], ["N", 0.3333, 1.0, 0.1273], ["N", 0.1667, 0.1667, 0.1273], ["N", 0.3333, 0.5, 0.1273], ["N", 0.5, 0.8333, 0.1273], ["N", 0.5, 0.3333, 0.1273], ["N", 0.6667, 0.6667, 0.1273], ["N", 0.8333, 1.0, 0.1273], ["N", 0.6667, 0.1667, 0.1273], ["N", 0.8333, 0.5, 0.1273], ["N", 0.0, 0.8333, 0.1273], ["N", 1.0, 0.3333, 0.1273], ["Ga", 0.1667, 0.6667, 0.1701], ["Ga", 0.3333, 1.0, 0.1701], ["Ga", 0.1667, 0.1667, 0.1701], ["Ga", 0.3333, 0.5, 0.1701], ["Ga", 0.5, 0.8333, 0.1701], ["Ga", 0.5, 0.3333, 0.1701], ["Ga", 0.6667, 0.6667, 0.1701], ["Ga", 0.8333, 1.0, 0.1701], ["Ga", 0.6667, 0.1667, 0.1701], ["Ga", 0.8333, 0.5, 0.1701], ["Ga", 0.0, 0.8333, 0.1701], ["Ga", 1.0, 0.3333, 0.1701], ["N", 0.0, 0.5, 0.184], ["N", 0.1667, 0.8333, 0.184], ["N", 0.0, 0.0, 0.184], ["N", 0.1667, 0.3333, 0.184], ["N", 0.3333, 0.6667, 0.184], ["N", 0.3333, 0.1667, 0.184], ["N", 0.5, 0.5, 0.184], ["N", 0.6667, 0.8333, 0.184], ["N", 0.5, 0.0, 0.184], ["N", 0.6667, 0.3333, 0.184], ["N", 0.8333, 0.6667, 0.184], ["N", 0.8333, 0.1667, 0.184], ["Ga", 0.0, 0.5, 0.2267], ["Ga", 0.1667, 0.8333, 0.2267], ["Ga", 0.0, 0.0, 0.2267], ["Ga", 0.1667, 0.3333, 0.2267], ["Ga", 0.3333, 0.6667, 0.2267], ["Ga", 0.3333, 0.1667, 0.2267], ["Ga", 0.5, 0.5, 0.2267], ["Ga", 0.6667, 0.8333, 0.2267], ["Ga", 0.5, 0.0, 0.2267], ["Ga", 0.6667, 0.3333, 0.2267], ["Ga", 0.8333, 0.6667, 0.2267], ["Ga", 0.8333, 0.1667, 0.2267], ["N", 0.1667, 0.6667, 0.2407], ["N", 0.3333, 1.0, 0.2407], ["N", 0.1667, 0.1667, 0.2407], ["N", 0.3333, 0.5, 0.2407], ["N", 0.5, 0.8333, 0.2407], ["N", 0.5, 0.3333, 0.2407], ["N", 0.6667, 0.6667, 0.2407], ["N", 0.8333, 1.0, 0.2407], ["N", 0.6667, 0.1667, 0.2407], ["N", 0.8333, 0.5, 0.2407], ["N", 0.0, 0.8333, 0.2407], ["N", 1.0, 0.3333, 0.2407], ["H", 0.3333, 1.0, 0.263], ["H", 0.1667, 0.1667, 0.263], ["H", 0.3333, 0.5, 0.263], ["H", 0.5, 0.8333, 0.263], ["H", 0.6667, 0.6667, 0.263], ["H", 0.6667, 0.1667, 0.263], ["H", 0.8333, 0.5, 0.263], ["H", 0.0, 0.8333, 0.263], ["H", 1.0, 0.3333, 0.263], ["O", 0.1226, 0.2215, 0.7853], ["O", 0.7174, 0.5133, 0.8186], ["O", 0.4643, 0.0231, 0.6523], ["O", 0.496, 0.5521, 0.8493], ["O", 0.0134, 0.4921, 0.961], ["O", 0.5121, 0.9485, 0.8158], ["Ta", 0.3349, 0.395, 0.8623], ["O", 0.86, 0.4161, 0.7679], ["O", 0.8229, 0.5417, 0.7286], ["O", 0.2863, 0.3087, 0.6933], ["O", 0.1032, 0.7671, 0.8967], ["O", 0.918, 0.9896, 0.7724], ["Ta", 0.3478, 0.5204, 0.9374], ["O", 0.2825, 0.8572, 0.7048], ["O", 0.7229, 0.7388, 0.7128], ["Ta", 0.284, 0.8774, 0.7481], ["Ta", 0.429, 0.3325, 0.7162], ["O", 0.9848, 0.5791, 0.6917], ["Be", 0.2709, 0.0975, 0.8394], ["Ta", 0.2992, 0.5791, 0.7471], ["O", 0.8513, 0.2193, 0.6517], ["O", 0.1906, 0.5816, 0.7127], ["O", 0.3986, 0.8428, 0.9099], ["Ta", 0.9934, 0.3481, 0.9358], ["O", 0.7109, 0.7746, 0.8206], ["Ta", 0.3368, 0.9083, 0.8298], ["O", 0.8156, 0.6681, 0.6526], ["O", 0.8069, 0.6698, 0.961], ["Ta", 0.1761, 0.6778, 0.6764], ["O", 0.7116, 0.3657, 0.6541], ["O", 0.7544, 0.2868, 0.8424], ["O", 0.4769, 0.0436, 0.8608], ["O", 0.1938, 0.3907, 0.84], ["Ta", 0.666, 0.0911, 0.8406], ["O", 0.1788, 0.8298, 0.6538], ["Ta", 0.0191, 0.7627, 0.787], ["O", 0.3197, 0.2256, 0.8581], ["O", 0.8767, 0.2104, 0.961], ["Ta", 0.6952, 0.3659, 0.9222], ["O", 0.2365, 0.8332, 0.7936], ["O", 0.7376, 0.0375, 0.8701], ["O", 0.4554, 0.1859, 0.7004], ["Ta", 0.6971, 0.5988, 0.7398], ["O", 0.789, 0.0692, 0.8136], ["Be", 0.4367, 0.0866, 0.8905], ["O", 0.9866, 0.9982, 0.6528], ["Ta", 0.1384, 0.3867, 0.7986], ["O", 0.1742, 0.0233, 0.6981], ["O", 0.6529, 0.8007, 0.9619], ["O", 0.803, 0.8185, 0.9075], ["Ta", 0.692, 0.6793, 0.9327], ["O", 0.8819, 0.33, 0.7098], ["O", 0.9717, 0.6096, 0.8115], ["O", 0.4168, 0.0573, 0.7574], ["O", 0.4421, 0.3739, 0.8042], ["O", 0.593, 0.4918, 0.7016], ["O", 0.5128, 0.5272, 0.6517], ["Ta", 0.5905, 0.5679, 0.8115], ["O", 0.9387, 0.0132, 0.8531], ["O", 0.1808, 0.376, 0.9581], ["Ta", 0.8909, 0.0191, 0.8931], ["O", 0.6631, 0.814, 0.6538], ["O", 0.3621, 0.6774, 0.9598], ["O", 0.72, 0.9875, 0.9201], ["O", 0.5633, 0.3878, 0.7519], ["O", 0.1826, 0.5379, 0.9119], ["Ta", 0.0898, 0.0889, 0.7518], ["Ta", 0.1141, 0.1416, 0.677], ["O", 0.6697, 0.339, 0.9613], ["O", 0.5608, 0.2107, 0.9054], ["O", 0.3842, 0.7783, 0.7506], ["O", 0.3475, 0.0954, 0.8117], ["O", 0.6669, 0.5155, 0.9117], ["O", 0.9889, 0.203, 0.9075], ["O", 0.0921, 0.6909, 0.7516], ["Ta", 0.4585, 0.2341, 0.7811], ["O", 0.2755, 0.7387, 0.8531], ["Be", 0.1527, 0.9332, 0.8852], ["O", 0.2059, 0.9496, 0.8525], ["Ta", 0.8694, 0.3751, 0.6702], ["O", 0.6275, 0.2624, 0.795], ["O", 0.3988, 0.5052, 0.7328], ["Ta", 0.1756, 0.0158, 0.9394], ["O", 0.3158, 0.1675, 0.9597], ["O", 0.0323, 0.1328, 0.7171], ["O", 0.01, 0.8911, 0.8121], ["O", 0.279, 0.1317, 0.6505], ["Ta", 0.5522, 0.8713, 0.9362], ["Ta", 0.3311, 0.0287, 0.6773], ["O", 0.5329, 0.9857, 0.9628], ["O", 0.0614, 0.9967, 0.902], ["Ta", 0.865, 0.9471, 0.814], ["Ta", 0.2303, 0.7118, 0.8934], ["O", 0.8655, 0.3776, 0.9119], ["O", 0.5144, 0.678, 0.9172], ["O", 0.5963, 0.623, 0.7728], ["O", 0.8526, 0.7062, 0.768], ["O", 0.3092, 0.6676, 0.6539], ["O", 0.9759, 0.373, 0.8123], ["O", 0.4863, 0.5054, 0.9594], ["O", 0.1704, 0.8673, 0.9596], ["O", 0.0228, 0.0135, 0.9596], ["Ta", 0.8219, 0.4121, 0.8078], ["Ta", 0.9709, 0.5, 0.7331], ["O", 0.1298, 0.2828, 0.6511], ["O", 0.325, 0.4081, 0.9028], ["O", 0.1283, 0.936, 0.7562], ["O", 0.0361, 0.5094, 0.648], ["O", 0.2936, 0.0256, 0.9055], ["Ta", 0.6685, 0.6654, 0.6719], ["O", 0.301, 0.2157, 0.7504], ["O", 0.102, 0.4379, 0.7578], ["O", 0.3112, 0.5515, 0.7895]]}, "structure_after_r2scan": {"lattice_angstrom": [[9.567, 5.524, 0.0], [-9.567, 5.524, 0.0], [0.0, 0.0, 45.818]], "sites_fractional": [["Ga", 0.0048, 0.5005, 0.6078], ["Ga", 0.1659, 0.832, 0.6125], ["Ga", 0.9961, 0.9976, 0.6127], ["Ga", 0.1605, 0.3267, 0.6129], ["Ga", 0.3315, 0.6637, 0.6134], ["Ga", 0.3254, 0.1618, 0.6112], ["Ga", 0.498, 0.4997, 0.6124], ["Ga", 0.6649, 0.8309, 0.6138], ["Ga", 0.4954, 1.0, 0.6135], ["Ga", 0.6678, 0.3339, 0.6137], ["Ga", 0.8316, 0.6652, 0.6118], ["Ga", 0.8337, 0.1681, 0.612], ["N", 0.1702, 0.67, 0.5973], ["N", 0.3297, 0.9976, 0.5978], ["N", 0.1619, 0.1629, 0.5972], ["N", 0.3287, 0.4963, 0.5993], ["N", 0.4984, 0.8329, 0.6001], ["N", 0.4983, 0.3302, 0.6], ["N", 0.6656, 0.6662, 0.5976], ["N", 0.8293, 0.9989, 0.5992], ["N", 0.6636, 0.1655, 0.5993], ["N", 0.8335, 0.4995, 0.5981], ["N", 0.9994, 0.8317, 0.599], ["N", 0.9993, 0.3309, 0.5967], ["Ga", 0.1683, 0.6683, 0.5552], ["Ga", 0.3329, 0.9995, 0.5557], ["Ga", 0.1658, 0.1663, 0.5555], ["Ga", 0.3323, 0.4993, 0.5563], ["Ga", 0.5001, 0.8335, 0.5567], ["Ga", 0.5, 0.333, 0.5564], ["Ga", 0.6666, 0.6671, 0.5557], ["Ga", 0.8326, 0.9997, 0.5563], ["Ga", 0.6661, 0.1665, 0.5564], ["Ga", 0.8326, 0.5, 0.5555], ["Ga", 0.0003, 0.8334, 0.5561], ["Ga", 0.0003, 0.3321, 0.555], ["N", 0.0, 0.5, 0.5417], ["N", 0.1667, 0.8333, 0.5417], ["N", 0.0, 0.0, 0.5417], ["N", 0.1667, 0.3333, 0.5417], ["N", 0.3333, 0.6667, 0.5417], ["N", 0.3333, 0.1667, 0.5417], ["N", 0.5, 0.5, 0.5417], ["N", 0.6667, 0.8333, 0.5417], ["N", 0.5, 0.0, 0.5417], ["N", 0.6667, 0.3333, 0.5417], ["N", 0.8333, 0.6667, 0.5417], ["N", 0.8333, 0.1667, 0.5417], ["Ga", 0.0, 0.5, 0.499], ["Ga", 0.1667, 0.8333, 0.499], ["Ga", 0.0, 0.0, 0.499], ["Ga", 0.1667, 0.3333, 0.499], ["Ga", 0.3333, 0.6667, 0.499], ["Ga", 0.3333, 0.1667, 0.499], ["Ga", 0.5, 0.5, 0.499], ["Ga", 0.6667, 0.8333, 0.499], ["Ga", 0.5, 0.0, 0.499], ["Ga", 0.6667, 0.3333, 0.499], ["Ga", 0.8333, 0.6667, 0.499], ["Ga", 0.8333, 0.1667, 0.499], ["N", 0.1667, 0.6667, 0.485], ["N", 0.3333, 1.0, 0.485], ["N", 0.1667, 0.1667, 0.485], ["N", 0.3333, 0.5, 0.485], ["N", 0.5, 0.8333, 0.485], ["N", 0.5, 0.3333, 0.485], ["N", 0.6667, 0.6667, 0.485], ["N", 0.8333, 1.0, 0.485], ["N", 0.6667, 0.1667, 0.485], ["N", 0.8333, 0.5, 0.485], ["N", 0.0, 0.8333, 0.485], ["N", 1.0, 0.3333, 0.485], ["Ga", 0.1667, 0.6667, 0.4423], ["Ga", 0.3333, 1.0, 0.4423], ["Ga", 0.1667, 0.1667, 0.4423], ["Ga", 0.3333, 0.5, 0.4423], ["Ga", 0.5, 0.8333, 0.4423], ["Ga", 0.5, 0.3333, 0.4423], ["Ga", 0.6667, 0.6667, 0.4423], ["Ga", 0.8333, 1.0, 0.4423], ["Ga", 0.6667, 0.1667, 0.4423], ["Ga", 0.8333, 0.5, 0.4423], ["Ga", 0.0, 0.8333, 0.4423], ["Ga", 1.0, 0.3333, 0.4423], ["N", 0.0, 0.5, 0.4283], ["N", 0.1667, 0.8333, 0.4283], ["N", 0.0, 0.0, 0.4283], ["N", 0.1667, 0.3333, 0.4283], ["N", 0.3333, 0.6667, 0.4283], ["N", 0.3333, 0.1667, 0.4283], ["N", 0.5, 0.5, 0.4283], ["N", 0.6667, 0.8333, 0.4283], ["N", 0.5, 0.0, 0.4283], ["N", 0.6667, 0.3333, 0.4283], ["N", 0.8333, 0.6667, 0.4283], ["N", 0.8333, 0.1667, 0.4283], ["Ga", 0.0, 0.5, 0.3856], ["Ga", 0.1667, 0.8333, 0.3856], ["Ga", 0.0, 0.0, 0.3856], ["Ga", 0.1667, 0.3333, 0.3856], ["Ga", 0.3333, 0.6667, 0.3856], ["Ga", 0.3333, 0.1667, 0.3856], ["Ga", 0.5, 0.5, 0.3856], ["Ga", 0.6667, 0.8333, 0.3856], ["Ga", 0.5, 0.0, 0.3856], ["Ga", 0.6667, 0.3333, 0.3856], ["Ga", 0.8333, 0.6667, 0.3856], ["Ga", 0.8333, 0.1667, 0.3856], ["N", 0.1667, 0.6667, 0.3717], ["N", 0.3333, 1.0, 0.3717], ["N", 0.1667, 0.1667, 0.3717], ["N", 0.3333, 0.5, 0.3717], ["N", 0.5, 0.8333, 0.3717], ["N", 0.5, 0.3333, 0.3717], ["N", 0.6667, 0.6667, 0.3717], ["N", 0.8333, 1.0, 0.3717], ["N", 0.6667, 0.1667, 0.3717], ["N", 0.8333, 0.5, 0.3717], ["N", 0.0, 0.8333, 0.3717], ["N", 1.0, 0.3333, 0.3717], ["H", 0.3333, 1.0, 0.3494], ["H", 0.1667, 0.1667, 0.3494], ["H", 0.3333, 0.5, 0.3494], ["H", 0.5, 0.8333, 0.3494], ["H", 0.6667, 0.6667, 0.3494], ["H", 0.6667, 0.1667, 0.3494], ["H", 0.8333, 0.5, 0.3494], ["H", 0.0, 0.8333, 0.3494], ["H", 1.0, 0.3333, 0.3494], ["Ga", 0.003, 0.5014, 0.9999], ["Ga", 0.168, 0.8367, 0.9994], ["Ga", 0.0015, 0.0017, 0.9987], ["Ga", 0.1674, 0.3357, 0.9999], ["Ga", 0.3366, 0.67, 0.0], ["Ga", 0.3343, 0.1689, 0.9995], ["Ga", 0.5012, 0.5006, 0.0006], ["Ga", 0.6674, 0.8304, 0.0016], ["Ga", 0.5036, 0.0005, 0.0011], ["Ga", 0.6692, 0.3346, 0.0009], ["Ga", 0.8343, 0.6678, 0.0005], ["Ga", 0.8372, 0.1702, 0.0], ["N", 0.1698, 0.6707, 0.0131], ["N", 0.3369, 0.0029, 0.0136], ["N", 0.1678, 0.17, 0.0137], ["N", 0.3344, 0.5014, 0.0138], ["N", 0.502, 0.833, 0.015], ["N", 0.5012, 0.3342, 0.0136], ["N", 0.6667, 0.6642, 0.015], ["N", 0.8344, 0.0009, 0.0131], ["N", 0.6703, 0.1686, 0.0141], ["N", 0.8365, 0.5019, 0.0138], ["N", 0.0006, 0.8347, 0.0138], ["N", 0.0034, 0.3355, 0.0147], ["Ga", 0.1672, 0.6675, 0.0562], ["Ga", 0.3337, 0.0004, 0.0563], ["Ga", 0.1666, 0.1673, 0.0563], ["Ga", 0.3332, 0.5001, 0.0565], ["Ga", 0.5, 0.833, 0.0571], ["Ga", 0.4998, 0.3332, 0.0565], ["Ga", 0.6666, 0.6661, 0.0571], ["Ga", 0.834, 0.0005, 0.0562], ["Ga", 0.6674, 0.1669, 0.0567], ["Ga", 0.8341, 0.5006, 0.0565], ["Ga", 0.0001, 0.8337, 0.0563], ["Ga", 0.0008, 0.3337, 0.0568], ["N", 0.0, 0.5, 0.0707], ["N", 0.1667, 0.8333, 0.0707], ["N", 0.0, 0.0, 0.0707], ["N", 0.1667, 0.3333, 0.0707], ["N", 0.3333, 0.6667, 0.0707], ["N", 0.3333, 0.1667, 0.0707], ["N", 0.5, 0.5, 0.0707], ["N", 0.6667, 0.8333, 0.0707], ["N", 0.5, 0.0, 0.0707], ["N", 0.6667, 0.3333, 0.0707], ["N", 0.8333, 0.6667, 0.0707], ["N", 0.8333, 0.1667, 0.0707], ["Ga", 0.0, 0.5, 0.1134], ["Ga", 0.1667, 0.8333, 0.1134], ["Ga", 0.0, 0.0, 0.1134], ["Ga", 0.1667, 0.3333, 0.1134], ["Ga", 0.3333, 0.6667, 0.1134], ["Ga", 0.3333, 0.1667, 0.1134], ["Ga", 0.5, 0.5, 0.1134], ["Ga", 0.6667, 0.8333, 0.1134], ["Ga", 0.5, 0.0, 0.1134], ["Ga", 0.6667, 0.3333, 0.1134], ["Ga", 0.8333, 0.6667, 0.1134], ["Ga", 0.8333, 0.1667, 0.1134], ["N", 0.1667, 0.6667, 0.1273], ["N", 0.3333, 1.0, 0.1273], ["N", 0.1667, 0.1667, 0.1273], ["N", 0.3333, 0.5, 0.1273], ["N", 0.5, 0.8333, 0.1273], ["N", 0.5, 0.3333, 0.1273], ["N", 0.6667, 0.6667, 0.1273], ["N", 0.8333, 1.0, 0.1273], ["N", 0.6667, 0.1667, 0.1273], ["N", 0.8333, 0.5, 0.1273], ["N", 0.0, 0.8333, 0.1273], ["N", 1.0, 0.3333, 0.1273], ["Ga", 0.1667, 0.6667, 0.1701], ["Ga", 0.3333, 1.0, 0.1701], ["Ga", 0.1667, 0.1667, 0.1701], ["Ga", 0.3333, 0.5, 0.1701], ["Ga", 0.5, 0.8333, 0.1701], ["Ga", 0.5, 0.3333, 0.1701], ["Ga", 0.6667, 0.6667, 0.1701], ["Ga", 0.8333, 1.0, 0.1701], ["Ga", 0.6667, 0.1667, 0.1701], ["Ga", 0.8333, 0.5, 0.1701], ["Ga", 0.0, 0.8333, 0.1701], ["Ga", 1.0, 0.3333, 0.1701], ["N", 0.0, 0.5, 0.184], ["N", 0.1667, 0.8333, 0.184], ["N", 0.0, 0.0, 0.184], ["N", 0.1667, 0.3333, 0.184], ["N", 0.3333, 0.6667, 0.184], ["N", 0.3333, 0.1667, 0.184], ["N", 0.5, 0.5, 0.184], ["N", 0.6667, 0.8333, 0.184], ["N", 0.5, 0.0, 0.184], ["N", 0.6667, 0.3333, 0.184], ["N", 0.8333, 0.6667, 0.184], ["N", 0.8333, 0.1667, 0.184], ["Ga", 0.0, 0.5, 0.2267], ["Ga", 0.1667, 0.8333, 0.2267], ["Ga", 0.0, 0.0, 0.2267], ["Ga", 0.1667, 0.3333, 0.2267], ["Ga", 0.3333, 0.6667, 0.2267], ["Ga", 0.3333, 0.1667, 0.2267], ["Ga", 0.5, 0.5, 0.2267], ["Ga", 0.6667, 0.8333, 0.2267], ["Ga", 0.5, 0.0, 0.2267], ["Ga", 0.6667, 0.3333, 0.2267], ["Ga", 0.8333, 0.6667, 0.2267], ["Ga", 0.8333, 0.1667, 0.2267], ["N", 0.1667, 0.6667, 0.2407], ["N", 0.3333, 1.0, 0.2407], ["N", 0.1667, 0.1667, 0.2407], ["N", 0.3333, 0.5, 0.2407], ["N", 0.5, 0.8333, 0.2407], ["N", 0.5, 0.3333, 0.2407], ["N", 0.6667, 0.6667, 0.2407], ["N", 0.8333, 1.0, 0.2407], ["N", 0.6667, 0.1667, 0.2407], ["N", 0.8333, 0.5, 0.2407], ["N", 0.0, 0.8333, 0.2407], ["N", 1.0, 0.3333, 0.2407], ["H", 0.3333, 1.0, 0.263], ["H", 0.1667, 0.1667, 0.263], ["H", 0.3333, 0.5, 0.263], ["H", 0.5, 0.8333, 0.263], ["H", 0.6667, 0.6667, 0.263], ["H", 0.6667, 0.1667, 0.263], ["H", 0.8333, 0.5, 0.263], ["H", 0.0, 0.8333, 0.263], ["H", 1.0, 0.3333, 0.263], ["O", 0.1175, 0.202, 0.7841], ["O", 0.7145, 0.4995, 0.8175], ["O", 0.4585, 0.0135, 0.6523], ["O", 0.4947, 0.5428, 0.8486], ["O", 0.0122, 0.4864, 0.9606], ["O", 0.5083, 0.9337, 0.8157], ["Ta", 0.3394, 0.3824, 0.8624], ["O", 0.8593, 0.4016, 0.7683], ["O", 0.8198, 0.523, 0.7287], ["O", 0.2865, 0.2986, 0.6918], ["O", 0.1028, 0.7609, 0.8968], ["O", 0.917, 0.9727, 0.7709], ["Ta", 0.3461, 0.5139, 0.937], ["O", 0.2797, 0.847, 0.705], ["O", 0.7273, 0.727, 0.7127], ["Ta", 0.2827, 0.8636, 0.7485], ["Ta", 0.4255, 0.3214, 0.7158], ["O", 0.9838, 0.5691, 0.6923], ["Be", 0.2804, 0.0922, 0.8403], ["Ta", 0.2962, 0.5645, 0.7474], ["O", 0.8488, 0.2132, 0.6513], ["O", 0.1894, 0.5685, 0.7124], ["O", 0.3971, 0.8353, 0.9092], ["Ta", 0.9925, 0.3421, 0.9354], ["O", 0.7131, 0.7642, 0.8194], ["Ta", 0.3348, 0.8977, 0.8299], ["O", 0.8151, 0.6615, 0.6521], ["O", 0.8058, 0.6641, 0.9609], ["Ta", 0.174, 0.6682, 0.6769], ["O", 0.711, 0.3609, 0.6538], ["O", 0.7552, 0.2735, 0.8422], ["O", 0.4762, 0.034, 0.8605], ["O", 0.1934, 0.3624, 0.8394], ["Ta", 0.664, 0.0771, 0.84], ["O", 0.1747, 0.82, 0.6541], ["Ta", 0.0176, 0.7479, 0.7873], ["O", 0.3429, 0.2212, 0.8594], ["O", 0.8762, 0.2037, 0.9606], ["Ta", 0.6934, 0.3589, 0.9218], ["O", 0.2346, 0.8209, 0.7937], ["O", 0.7346, 0.0219, 0.8692], ["O", 0.4517, 0.1744, 0.7001], ["Ta", 0.6972, 0.5842, 0.7395], ["O", 0.7868, 0.0563, 0.8126], ["Be", 0.4359, 0.0799, 0.89], ["O", 0.9839, 0.9903, 0.6525], ["Ta", 0.1365, 0.3671, 0.7986], ["O", 0.1682, 0.0135, 0.6988], ["O", 0.6518, 0.7964, 0.9616], ["O", 0.8013, 0.8108, 0.9073], ["Ta", 0.6894, 0.6715, 0.9326], ["O", 0.8802, 0.3179, 0.7096], ["O", 0.9701, 0.5964, 0.8124], ["O", 0.4153, 0.0438, 0.7573], ["O", 0.4417, 0.3613, 0.8035], ["O", 0.5909, 0.4807, 0.7014], ["O", 0.5136, 0.5185, 0.6517], ["Ta", 0.5889, 0.5563, 0.8111], ["O", 0.9368, 0.0019, 0.8527], ["O", 0.1802, 0.3696, 0.958], ["Ta", 0.8898, 0.0104, 0.8928], ["O", 0.6619, 0.8054, 0.6538], ["O", 0.3613, 0.6729, 0.9594], ["O", 0.7175, 0.9809, 0.9194], ["O", 0.5609, 0.373, 0.7513], ["O", 0.1813, 0.5282, 0.9121], ["Ta", 0.088, 0.0718, 0.75], ["Ta", 0.1098, 0.1333, 0.6769], ["O", 0.6683, 0.3326, 0.9609], ["O", 0.5611, 0.2047, 0.9044], ["O", 0.382, 0.7635, 0.7506], ["O", 0.3472, 0.0839, 0.8116], ["O", 0.6658, 0.5092, 0.9113], ["O", 0.9861, 0.1958, 0.9069], ["O", 0.0903, 0.6746, 0.7521], ["Ta", 0.4585, 0.2212, 0.7808], ["O", 0.2711, 0.7281, 0.8534], ["Be", 0.1537, 0.9266, 0.8855], ["O", 0.2062, 0.943, 0.8528], ["Ta", 0.8669, 0.3678, 0.6703], ["O", 0.6267, 0.2481, 0.7949], ["O", 0.3938, 0.4897, 0.7323], ["Ta", 0.1759, 0.0111, 0.9394], ["O", 0.3158, 0.164, 0.9594], ["O", 0.0281, 0.1246, 0.7165], ["O", 0.0118, 0.8806, 0.8116], ["O", 0.273, 0.119, 0.6505], ["Ta", 0.5499, 0.8657, 0.9359], ["Ta", 0.3255, 0.0168, 0.6775], ["O", 0.5305, 0.9809, 0.9623], ["O", 0.0614, 0.9906, 0.9017], ["Ta", 0.8663, 0.9365, 0.8131], ["Ta", 0.2273, 0.7026, 0.8936], ["O", 0.8652, 0.3721, 0.9116], ["O", 0.5131, 0.6716, 0.9168], ["O", 0.594, 0.6086, 0.7722], ["O", 0.8524, 0.6899, 0.7678], ["O", 0.3059, 0.6595, 0.6536], ["O", 0.9778, 0.361, 0.8121], ["O", 0.4865, 0.5013, 0.9592], ["O", 0.1702, 0.8626, 0.9596], ["O", 0.0223, 0.0097, 0.9592], ["Ta", 0.8223, 0.3992, 0.808], ["Ta", 0.9701, 0.4842, 0.7335], ["O", 0.1248, 0.2743, 0.651], ["O", 0.327, 0.4023, 0.9028], ["O", 0.1276, 0.9193, 0.7557], ["O", 0.0331, 0.5032, 0.648], ["O", 0.2939, 0.0197, 0.9057], ["Ta", 0.669, 0.6578, 0.6719], ["O", 0.2989, 0.2014, 0.7497], ["O", 0.0999, 0.4217, 0.7575], ["O", 0.3084, 0.5334, 0.7895]]}, "definitions": "The barrier for holes is the channel's valence edge less the insulator's, and that for electrons is the insulator's conduction edge less the channel's. By our own rule, the glass's valence edge passes over one filled level for every 20 anions, which in oxides usually puts it 0.2 to 0.7 eV under the highest, and with nitrogen can put it further. Its conduction edge passes over up to as many empty levels that are spread over fewer than ten atoms.", "run_times": ["r²SCAN and HSE06 on the channel's crystal (4 atoms): 11 s on 16 vCPUs (Intel Xeon).", "melt, quench and vibrations of the glass with PET-MAD, 6 runs (97 atoms): 1,395 to 1,918 s each on 4 vCPUs (AMD EPYC).", "r²SCAN relaxation of the glass in the DFT code, 6 runs (97 atoms): 263 to 558 s each on 16 vCPUs (AMD EPYC, Intel Xeon).", "levels of the glass in the DFT code, once with HSE06 and twice with dielectric-dependent PBE0, 6 runs (97 atoms): 185 to 330 s each on 16 vCPUs (AMD EPYC).", "melt and quench of the insulator on the channel with PET-MAD, 10 runs (281 atoms): 1,075 to 1,841 s each on 16 vCPUs (AMD EPYC).", "r²SCAN relaxation of the stack in the DFT code, 10 runs (371 atoms): 356 to 1,646 s each on 16 vCPUs (Intel Xeon)."]}